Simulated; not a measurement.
{"formula": "SrAuScS3", "space_group": "P2_1/m", "property": "band gap", "method": {"name": "HSE06, without phonons or spin–orbit coupling, but for the values that name the coupling", "program": "dft", "known_error": "In our tests HSE06 closed several narrow gaps, of up to 0.3 eV, and an optical one of 0.75 eV. A zero can also be false where the real crystal has a lower symmetry."}, "notes": ["The calculation keeps the crystal's symmetry, so it could miss a gap that needs orbitals or charges to order, or atoms to pair.", "The change that spin–orbit coupling makes to the gap is from HSE06 made self-consistent with it.", "A gap that the coupling opens usually lies between inverted bands.", "The remaining notes are on the crystal's structure and ground state.", "The ground state's two gaps alone don't show whether spin–orbit coupling has inverted the bands."], "caution": "The crystal's structure or ground state is in some doubt; see the notes after the results.", "structure": {"cell": {"a": 7.937, "b": 3.82, "c": 9.042, "beta": 106.28}, "sites": [["Sr", "2e", 0.2051, 0.25, 0.2212], ["Au", "2e", 0.1205, 0.25, 0.536], ["Sc", "2e", 0.6764, 0.25, 0.1602], ["S", "2e", 0.1056, 0.25, 0.8586], ["S", "2e", 0.5562, 0.25, 0.8631], ["S", "2e", 0.6839, 0.25, 0.4508]], "relaxed_in": "r²SCAN", "starting_structure": "a calculated one from the Open Quantum Materials Database"}, "values": {"band_gap_eV": 0.0, "band_gap_with_spin_orbit_eV": 0.12}, "ground_state": {"method": "r²SCAN", "program": "dft", "energy_above_hull_meV_per_atom": 95, "band_gap_eV": 0.0, "band_gap_with_spin_orbit_eV": 0.09, "magnetic_order": "none"}, "notes_on_the_results": {"notes": ["The bands touch, cross or nearly do, so any gap is under 0.05 eV.", "The band edges aren't followed once the gap has closed, so how far the bands overlap or have crossed is unknown.", "The remaining notes are on the crystal's structure and ground state.", "The crystal's relaxation moved far from the starting structure.", "The ground state's bands, in r²SCAN, touch or overlap only slightly, and that functional can close a real gap."]}, "run_times": {"this_property": ["HSE06 single point with band energies (12 atoms, 70 k-points, bands at 3 k-points): 23 s on 16 vCPUs (AMD EPYC).", "HSE06+SOC single point with band energies, 3 runs (12 atoms, 70 k-points): from 2.9 min (bands at 2 k-points) to 5.3 min (bands at 7 k-points) on 32 vCPUs, summing to 11 min.", "Together these used 6.1 vCPU-hours."]}}